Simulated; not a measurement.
{"formula": "NbCoP", "space_group": "Pnma", "property": "electric field gradients and quadrupole couplings", "method": {"name": "r²SCAN", "program": "dft", "known_error": "In our tests on 74 crystals, none a known magnet or with a U, 83 quadrupole couplings lay typically 10% from the measured ones, but small ones can be far off, and in four salts with nearly degenerate d orbitals Fe's Mössbauer splittings were mostly 1.6 to 3 times too large."}, "notes": ["The gradients are for atoms at rest. Vzz is the tensor's principal value of largest size. A coupling is the size of eQVzz/h, for the isotope's tabulated quadrupole moment Q (Stone, IAEA, INDC(NDS)-0833, 2021).", "The gradients are those of the magnetic state, whose order, uneven filling of the orbitals or slight distortion can give a site a gradient or an asymmetry that the structure's symmetry forbids. Where it makes a site's atoms differ, the largest is given. An NQR line leaves out the hyperfine field of that order, which would split it.", "The remaining notes are on the crystal's structure and ground state.", "r²SCAN can give a metal moments that are too large, or that the real one lacks, and can choose the wrong order."], "caution": "Some of these results are doubtful; see the notes after them.", "structure": {"cell": {"a": 6.11, "b": 3.578, "c": 6.951}, "sites": [["Nb", "4c", 0.0218, 0.25, 0.1724], ["Co", "4c", 0.1436, 0.25, 0.5644], ["P", "4c", 0.2803, 0.25, 0.881]], "relaxed_in": "r²SCAN", "starting_structure": "a calculated one from the Materials Project"}, "values": {"sites": {"Nb": {"Vzz_1e21_V_per_m2": 3.51, "asymmetry": 0.99, "isotope": "93Nb", "quadrupole_coupling_size_MHz": 27.2, "highest_NQR_line_MHz": 4.15}, "Co": {"Vzz_1e21_V_per_m2": 1.54, "asymmetry": 0.9, "isotope": "59Co", "quadrupole_coupling_size_MHz": 15.7, "highest_NQR_line_MHz": 3.06}, "P": {"Vzz_1e21_V_per_m2": 2.06, "asymmetry": 0.06}}}, "ground_state": {"method": "r²SCAN", "program": "dft", "energy_above_hull_meV_per_atom": 0, "magnetic_order": "ferromagnetic"}, "notes_on_the_results": {"notes": ["By Löwdin's projections, Nb's d orbitals hold 4.49 electrons, and dxy + dx²−y² − (dxz + dyz)/2 − dz² is +0.08, with z along the axis of Vzz. These counts move charge from anions to cations, so they compare only between sites with like neighbours, and to about 0.03 electron. A positive imbalance makes Vzz more positive, but uneven p orbitals, which aren't counted, often outweigh it.", "At Co and P, a coarser mesh of k-points may change the gradient by up to a quarter, or by 0.04 × 10²¹ V/m² where it is small.", "Where the asymmetry is near 1, Vzz's sign and axis say little."]}, "run_times": {"this_property": ["r²SCAN single point with electric field gradients, 2 runs (12 atoms, spin-polarised): 21 s (588 k-points) and 59 s (1,232 k-points) on 16 vCPUs (AMD EPYC).", "r²SCAN single point (12 atoms, 588 k-points, spin-polarised): 27 s on 16 vCPUs (AMD EPYC).", "Together these used 29 vCPU-minutes."]}}